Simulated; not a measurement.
{"formula": "KNa3Cl4", "space_group": "Cmmm", "property": "spin–orbit splittings at the band edges", "method": {"name": "r²SCAN with spin–orbit coupling", "program": "dft", "known_error": "In our tests on 11 semiconductors with no atom heavier than tellurium, r²SCAN's split-off energies were typically 5% under the measured ones (in Carrier and Wei, arXiv:cond-mat/0403409), while its gaps are usually too narrow, and its spin splittings have had only one test against measurement (Sakano et al., arXiv:1205.3005)."}, "notes": ["The bands, and so the gap, were made self-consistent with spin–orbit coupling, with no atom moved.", "The crystal has an inversion, which with time reversal keeps every level twofold, so no band's spins are split.", "The remaining notes are on the crystal's structure and ground state.", "The gap of a halide in r²SCAN+rVV10 is typically 25 to 35% too narrow, by our tests."], "caution": "Some of these results are doubtful; see the notes after them.", "values": {"r²SCAN_gap_without_the_coupling_eV": 5.83, "r²SCAN_gap_with_the_coupling_eV": 5.79, "valence_top_at": "Γ", "conduction_bottom_at": "Γ", "valence_spin_splitting_meV": 0, "valence_spin_splitting_coefficient_α_eV_Å": 0, "conduction_spin_splitting_meV": 0, "conduction_spin_splitting_coefficient_α_eV_Å": 0}, "structure": {"cell": {"a": 8.171, "b": 11.512, "c": 4.052}, "sites": [["K", "2a", 0, 0, 0], ["Na", "2b", 0.5, 0, 0], ["Na", "4f", 0.25, 0.25, 0.5], ["Cl", "4h", 0.2697, 0, 0.5], ["Cl", "4i", 0, 0.2593, 0]], "relaxed_in": "r²SCAN+rVV10", "starting_structure": "a calculated one from the Alexandria database"}, "ground_state": {"method": "r²SCAN+rVV10", "program": "dft", "energy_above_hull_meV_per_atom": 25, "magnetic_order": "none"}, "notes_on_the_results": {"notes": ["Without the coupling, the valence edge at Γ has three levels within 23 meV. With it, the second pair of levels there lies 15 meV lower than the first, and the third 131 meV lower. The closest fit to one threefold level has a split-off energy of 123 meV. That doesn't count as a value, since without the coupling another level lies only 261 meV beyond them, and may be among those pairs.", "Without the coupling, the conduction edge isn't a threefold level that lies clear of the other bands, so it gets no split-off energy."]}, "run_times": {"this_property": ["r²SCAN single point, 2 runs (8 atoms): 6 s (54 k-points) and 10 s (224 k-points) on 4 vCPUs (Intel Xeon).", "r²SCAN single point with band energies, 2 runs (8 atoms, 54 k-points): 5 s (bands at 4 k-points) and 13 s (bands at 76 k-points) on 4 vCPUs (Intel Xeon).", "r²SCAN+SOC single point with band energies (8 atoms, 54 k-points, with a search for the band edges over many further k-points): 6 s on 16 vCPUs (Intel Xeon).", "Together these used 3.9 vCPU-minutes."]}}